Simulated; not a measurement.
{"formula": "BaTe3O8", "space_group": "C2/c", "property": "refractive index and optical absorption", "method": {"name": "r²SCAN by independent particles, moved to HSE06's gap, without excitons, local fields, phonons or spin–orbit coupling", "program": "dft", "known_error": "In our tests on 54 crystals with direct gaps over 1.2 eV, it missed the refractive index measured below the gap by 3% on average, while Abbe numbers were about a quarter too high, and absorption near the edge was often only half the measured."}, "notes": ["If p, d or f levels of Te form a band edge, spin–orbit coupling mixes them, which can brighten a weak or forbidden transition, though not one that parity forbids, and can shrink the spread between polarisations.", "Coordinates of k are in the reciprocal axes of the conventional cell.", "The remaining notes are on the crystal's structure and ground state.", "The gap in r²SCAN is typically 20 to 30% too narrow, by our tests."], "caution": "The crystal's structure or ground state is in some doubt; see the notes after the results.", "values": {"refractive_index_at_long_wavelengths": 1.98, "electronic_permittivity": 3.93, "refractive_index_at_589_nm": 2.03, "refractive_index_at_589_nm_by_polarisation": {"at 28° from a": 1.98, "along b": 2.0, "at 53° from c": 2.12}, "birefringence_at_long_wavelengths": 0.136, "birefringence_at_589_nm": 0.148, "abbe_number": 26, "onset_of_direct_absorption_at_1_per_μm_eV": 4.31, "onset_above_band_gap_eV": 0.24, "onset_of_direct_absorption_at_10_per_μm_eV": 4.57, "direct_absorption_at_589_nm_per_μm": 0, "efficiency_of_an_ideal_solar_cell_0.5_μm_thick_by_direct_absorption_percent": 0.0}, "structure": {"cell": {"a": 13.281, "b": 6.338, "c": 10.014, "beta": 115.09}, "sites": [["Ba", "4e", 0, 0.4436, 0.25], ["Te", "4a", 0, 0, 0], ["Te", "8f", 0.2076, 0.0958, 0.8578], ["O", "8f", 0.0853, 0.1919, 0.6641], ["O", "8f", 0.0863, 0.2267, 0.1018], ["O", "8f", 0.1039, 0.0648, 0.406], ["O", "8f", 0.1943, 0.3813, 0.907]], "relaxed_in": "r²SCAN", "starting_structure": "a guess, made by putting other elements into another crystal's structure, and relaxing or resizing it with learned potentials"}, "ground_state": {"method": "r²SCAN", "program": "dft", "energy_above_hull_meV_per_atom": 17, "magnetic_order": "none"}, "notes_on_the_results": {"notes": ["Every transition is moved up by 0.84 eV, which makes the least direct gap 4.09 eV, as in HSE06. That is also its band gap, to within 0.02 eV.", "The transition across r²SCAN's least direct gap, at the zone-boundary point k = (1, 0, 0), is forbidden or nearly so: its Kane energy 2|p|²/m is under 0.01 eV. The first transition at that point whose mean Kane energy is 1 eV or more lies 0.24 eV higher.", "Some polarisation reaches 1 per μm at 4.28 eV, and at 4.40 eV all of them do, a spread of 0.12 eV. The first polarisation lies perpendicular to the bc plane and the last along b, 90° apart.", "Up to 11 eV, the mean ε₂, smoothed by 0.1 eV, has a peak of 4.5 at 7.8 eV.", "The onsets share the error of HSE06's gap. In our tests on crystals other than halides to which it gave 4 to 6 eV, HSE06 missed 14 measured band gaps by 0.4 eV on average, nearly always too narrow, and 28 edges of absorption by as much, either way.", "The remaining notes are on the crystal's structure and ground state.", "Another structure of this formula, one built by analogy in space group P4_2/m, lies 7 meV per atom below the crystal."]}, "run_times": {"this_property": ["HSE06 single point with band energies (24 atoms, 15 k-points, bands at 7 k-points): 37 s on 16 vCPUs (AMD EPYC).", "r²SCAN single point with independent-particle optics, 2 runs (24 atoms, 60 k-points): 13 s (1 k-point for the optics, 50 empty bands) and 5.3 min (89 empty bands, k·p interpolation between the k-points) on 16 vCPUs (AMD EPYC).", "Together these used 98 vCPU-minutes."]}}